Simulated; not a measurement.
{"formula": "Mg2NiO4", "space_group": "Imma", "property": "large polarons", "method": {"name": "r²SCAN+U (U = 2.4 eV on Ni), by Fröhlich's model and Feynman's solution of it, from the band masses, the Born charges and the vibrations at Γ", "program": "dft", "known_error": "In our tests on six simple semiconductors and halides, the electrons' coupling lay within 20% of the value that follows from measurements in five (listed by Devreese, arXiv:cond-mat/0004497) and was half of it in CuCl (whose measured phonon we took from memory), and holes, edges of d or f bands and compounds of Pb, Bi or Po weren't tested."}, "notes": ["Masses are in electron masses, at the polar phonons' energy from each band edge, and α is the Fröhlich coupling. The model leaves out short-range forces, which can trap a carrier whatever its α.", "Here k is in the reciprocal vectors of the cell that is given.", "The remaining notes are on the crystal's structure and ground state.", "In a compound of low-spin Fe, Co or Ni without moments, the gap in r²SCAN+U can be too wide as well as too narrow."], "caution": "Some of these results are doubtful; see the notes after them.", "values": {"electron_frohlich_coupling": 1.35, "electron_polaron_binding_meV": 96, "electron_polaron_mass_m_e": 1.5, "hole_frohlich_coupling": 1.89, "hole_polaron_binding_meV": 138, "hole_polaron_mass_m_e": 3.9, "mean_longitudinal_polar_phonon_meV": 70}, "structure": {"cell": {"a": 5.778, "b": 5.806, "c": 8.367}, "sites": [["Mg", "4a", 0, 0, 0], ["Mg", "4e", 0, 0.25, 0.6069], ["Ni", "4c", 0.25, 0.25, 0.25], ["O", "8h", 0, 0.0339, 0.2494], ["O", "8i", 0.2349, 0.25, 0.0271]], "relaxed_in": "r²SCAN+U (U = 2.4 eV on Ni)", "starting_structure": "a guess, made by putting other elements into another crystal's structure, and relaxing or resizing it with learned potentials"}, "ground_state": {"method": "r²SCAN+U", "program": "dft", "energy_above_hull_meV_per_atom": 95, "magnetic_order": "none"}, "notes_on_the_results": {"notes": ["ε∞ is 5.40 and ε₀ is 9.82, and 1/ε∞ − 1/ε₀, as a mean over directions, is 0.0862. The longitudinal polar modes that screen most lie between 34 and 92 meV.", "Electrons, at a point near k = (0.42, 0.51, 0): the conductivity mass is 1.2, and α uses ⟨√m⟩² = 1.3. Summed over the polar modes, α is 1.35, and with a mean phonon of 70 meV the length √(ħ/2mω) is 6.6 Å. The polaron is bound by 96.5 meV, and its mass is 1.5.", "Holes, at Γ: the conductivity mass is 2.2, and α uses ⟨√m⟩² = 2.8. Summed over the polar modes, α is 1.89, and with a mean phonon of 71 meV the length √(ħ/2mω) is 4.4 Å. The polaron is bound by 138 meV, and its mass is 3.9. With the band's anisotropy, the coupling is taken to add to the polaron's mass as α = 2.79 would in a round band. By direction and band, the masses run from about 0.98 to 8.7 or more, so one mass stands for them only roughly. So heavy a carrier, with so short a length, may really be a small polaron, which this model doesn't describe. At 0.62 Å⁻¹ from this edge the band is still within 0.05 eV of it, where even the heaviest fitted mass would put it 0.17 eV away. So these carriers are heavier along that way than the model takes them to be, and their values are rough.", "With so narrow a calculated gap, ε∞ and a light band's mass can be far off, and the polarons' values with them."]}, "run_times": {"this_property": ["r²SCAN+U DFPT Γ-point phonons, permittivity and Born charges with their ground state (14 atoms, 180 k-points, 720-point k-mesh for the field's response in a reduced basis): 17 min on 16 vCPUs (AMD EPYC).", "r²SCAN+U single point with band energies, 2 runs (14 atoms, 300 k-points): 8 s (bands at 56 k-points) and 12 s (bands at 197 k-points) on 16 vCPUs (AMD EPYC).", "r²SCAN+U single point with band energies (14 atoms, 300 k-points, bands at 1 k-point): 13 s on 4 vCPUs (AMD EPYC).", "Together these used 4.6 vCPU-hours."]}}